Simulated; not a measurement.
{"formula": "CsRbWF6", "space_group": "P-31c", "property": "magnetic ground state among collinear orders", "method": {"name": "r²SCAN+U (U = 3 eV on W)", "program": "dft", "known_error": "On oxides and halides with a U in our tests, it told rightly whether a magnet has a net moment or is an antiferromagnet in 158 of 184, missed measured ordered moments by 0.3 μB on average, and gave an order to 10 of 11 that really have none. Its competing phases and elements may have used any of our builds. Put on one zero, their energies agreed within 0.13 meV per atom in nine of ten, but about one magnetic run in fifty ended in another state."}, "notes": ["The moments are spins alone, and a site's is that within a sphere whose radius is about 0.4 of its atom's shortest bond. That holds only a third to three quarters of a 4d or 5d ion's spin.", "The values with spin–orbit coupling rest on a further run, with no atom moved and the spins started along c. All the others leave it out.", "The gap in r²SCAN+U may be too narrow, but a U on Mo or W can also open a gap in a crystal that is really a metal.", "The magnetic orders were compared without spin–orbit coupling, which is strong on W, and can change which is lowest."], "caution": "Some of these results are doubtful; see the notes after them.", "structure": {"cell": {"a": 6.647, "c": 10.834}, "sites": [["Cs", "2b", 0, 0, 0], ["Rb", "2c", "1/3", "2/3", 0.25], ["W", "2d", "2/3", "1/3", 0.25], ["F", "12i", 0.0893, 0.4239, 0.6441]], "relaxed_in": "r²SCAN+U (U = 3 eV on W)", "starting_structure": "a calculated one from the Alexandria database"}, "values": {"magnetic_order": "ferromagnetic", "kind_of_order_is_decided_in_this_method": false, "net_moment_μB_per_formula_unit": 2.0, "magnetisation_T": 0.11, "site_moments_μB": {"W": 0.96, "F": 0.03}, "with_spin_orbit": {"sizes_of_spin_moments_μB": {"W": 0.92}, "net_spin_moment_μB_per_formula_unit": 1.93}, "without_it_on_the_same_k_points": {"sizes_of_spin_moments_μB": {"W": 0.96}, "net_spin_moment_μB_per_formula_unit": 2.0}}, "ground_state": {"method": "r²SCAN+U", "program": "dft", "energy_above_hull_meV_per_atom": 52}, "notes_on_the_results": {"notes": ["The lowest orders that were compared lie within 1 meV per magnetic atom of each other, so in this method the crystal would order only below about 10 K, if at all, unless other pairs of spins couple more strongly.", "The magnetic order is undecided, since the lowest states are too close to rank with confidence. One of them has opposed spins and no net moment, and the values are for another.", "This is the lowest state found from seven collinear starts. The gap depends on the order: in r²SCAN+U and on the same k-points, another state, with opposed spins and no net moment, has a gap that is 0.06 eV wider.", "The electrons with a U may settle in several states, and this is the lowest that a search found in this cell."]}}